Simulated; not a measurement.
{"guest": "Ti", "face": "NiSi(010)", "about": "Ti in place of Ni, from the face inwards. That bears on whether it gathers at the face of a growing film of NiSi, or is buried in it. The face was cut from the crystal with a = 5.16, b = 3.36, c = 5.60 Å, with Ni and Si outermost.", "method": "Plane-wave PAW DFT in VASP 6.6.1, with its usual datasets at 450 eV. rev-vdW-DF2 made the structures, from the proposals of the learned potential PET-MAD. RPBE, BEEF-vdW and r²SCAN+rVV10 are single points on those, with all lengths scaled to each one's own lattice. The face is an ideal one, in a small cell with no other defect, and energies are electronic unless they say otherwise. The slab is Ni28Si28, 10.0 Å thick with its lowest 16 atoms held, in a cell of 0.58 nm² by 23.6 Å. Its k-mesh is 3×3 for structures and 5×5 for energies, which are extrapolated from a Gaussian smearing of 0.2 eV, and have a dipole correction. The slab's runs have no spin, and each state was tested for a magnet from one start in rev-vdW-DF2. Against rev-vdW-DF2's, lengths are +1.0% in RPBE, +0.5% in BEEF-vdW, -0.8% in r²SCAN+rVV10. The guest is counted from solid Ti, and the atom that it replaces from ferromagnetic solid Ni, which needn't be in equilibrium with this compound.", "search": "One Ni atom was replaced in each of 4 of its planes. At each site, PET-MAD relaxed 32 starts up to 1.5 Å off the site, and DFT the lowest one or two that stayed within 2.4 Å of it and left the other atoms on theirs. Any structure in which whole planes of the film had slid was set aside, even if lower, since these values are for the unfaulted film. The guest may be lower between the atoms, on top of the face, or where a neighbour has filled the site, none of which is sought here, and nor is any barrier.", "known_errors": ["Our check against measurements, mostly quoted ones, had only lone atoms in pure metals, with no halogen and only two on a lattice site. It added the interstitials' zero-point energies. For the deepest H's energy against the enthalpy of solution in the bulk, in 14 cases (H), rev-vdW-DF2 was off by a mean 0.11 eV (24% of their mean size), and by 21% in the changes between them, which met our mark. The first figure is 42% in RPBE, 52% in BEEF-vdW and 23% in r²SCAN+rVV10. For the face's state against the deepest, beside the enthalpy of segregation, in 15 cases (C, S, Si and H), rev-vdW-DF2 was off by a mean 0.29 eV (23% of their mean size), and by 56% in the changes between them, which missed our mark. The first figure is 25% in RPBE, 25% in BEEF-vdW and 30% in r²SCAN+rVV10. Those on a lattice site were off by 0.70 eV (50%) and 0.75 eV (79%), against measurements that we had marked beforehand as weak.", "In random samples, the differences between a case's states and tops moved by a mean 0.01 eV (1% of their mean size) and at most 0.10 eV, in 174 cases, with two more k-points each way in rev-vdW-DF2. Lone atoms' formation energies then moved by a mean 0.01 eV (1% of their mean size) and at most 0.14 eV, in 171 cases. The Bader charges' grid wasn't tested.", "Our DFT code, a second code with its own datasets, differed on the energies between states and tops by a mean 0.02 eV (1% of their mean size) and at most 0.14 eV, in 122 cases, and in r²SCAN+rVV10 by a mean 0.02 eV (1% of their mean size) and at most 0.15 eV, in 122 cases. It didn't repeat the formation energies.", "On lattice sites, a larger slab moved those differences in rev-vdW-DF2 by a mean 0.11 eV (13% of their mean size) and at most 0.53 eV, in 18 cases, and the formation energies by a mean 0.09 eV (5% of their mean size) and at most 0.59 eV, in 20 cases.", "Between the atoms, a larger slab moved those differences in rev-vdW-DF2 by a mean 0.08 eV (4% of their mean size) and at most 0.37 eV, in 9 cases, and the formation energies by a mean 0.05 eV (4% of their mean size) and at most 0.20 eV, in 9 cases.", "With three times the starts, on the same potential, 1 of 119 states and 1 of 15 tops were new or over 0.05 eV lower."], "sites": [{"site_under_the_outermost_atoms_Å": 0.1, "the_guest_lies": "beside or over the vacancy, rather than in it", "formation_energy_eV": {"rev-vdW-DF2": 0.16, "RPBE": 0.2, "BEEF-vdW": 0.17, "r²SCAN+rVV10": 0.02, "range": "0.18 eV, 131% of their mean size", "signs": "too near zero to tell"}, "energy_over_that_at_5.0_Å_eV": {"rev-vdW-DF2": -1.18, "RPBE": -1.1, "BEEF-vdW": -1.1, "r²SCAN+rVV10": -1.49, "range": "0.39 eV, 32% of their mean size", "signs": "agree"}, "in_rev-vdW-DF2": {"move_off_the_site_Å": 0.88, "height_over_the_clean_face's_outermost_atoms_Å": 0.42, "nearest_neighbours_Å": {"Si": [2.48, 2.51, 2.65, 2.77, 2.91], "Ni": [2.62, 2.65]}, "bader_charge_e": 1.16, "largest_move_of_a_film_atom_Å": 0.23, "it_and_its_neighbours_Å": "Ti 0.00 0.00 0.42; Si 0.79 2.31 0.02; Si -0.79 -0.94 -1.77; Ni -0.77 1.35 -1.69; Ni -0.56 -2.53 -0.12; Si 1.63 -2.06 0.04; Si -2.28 1.55 0.17; Si 2.19 -0.17 -1.48"}}, {"site_under_the_outermost_atoms_Å": 1.6, "the_guest_lies": "in the site", "formation_energy_eV": {"rev-vdW-DF2": 0.49, "RPBE": 0.42, "BEEF-vdW": 0.39, "r²SCAN+rVV10": 0.47, "range": "0.10 eV, 23% of their mean size", "signs": "agree"}, "energy_over_that_at_5.0_Å_eV": {"rev-vdW-DF2": -0.86, "RPBE": -0.89, "BEEF-vdW": -0.88, "r²SCAN+rVV10": -1.04, "range": "0.18 eV, 20% of their mean size", "signs": "agree"}, "in_rev-vdW-DF2": {"move_off_the_site_Å": 0.64, "height_over_the_clean_face's_outermost_atoms_Å": -1.04, "nearest_neighbours_Å": {"Si": [2.52, 2.53, 2.53, 2.56, 2.7, 2.71], "Ni": [2.61, 2.64, 2.89]}, "bader_charge_e": 1.15, "largest_move_of_a_film_atom_Å": 1.21, "it_and_its_neighbours_Å": "Ti 0.00 0.00 -1.04; Si 2.18 -1.05 -1.73; Si 0.67 -2.16 0.09; Si -2.46 -0.34 -1.55; Si 1.13 1.67 0.53; Ni -2.00 1.28 0.05; Ni 2.18 1.33 -1.69; Si 0.55 1.37 -3.29; Si 0.14 -1.69 -3.15; Ni -1.40 -2.49 -1.46"}}, {"site_under_the_outermost_atoms_Å": 3.3, "the_guest_lies": "in the site", "formation_energy_eV": {"rev-vdW-DF2": 1.23, "RPBE": 1.19, "BEEF-vdW": 1.17, "r²SCAN+rVV10": 1.37, "range": "0.20 eV, 16% of their mean size", "signs": "agree"}, "energy_over_that_at_5.0_Å_eV": {"rev-vdW-DF2": -0.12, "RPBE": -0.12, "BEEF-vdW": -0.11, "r²SCAN+rVV10": -0.14, "range": "0.03 eV, 24% of their mean size", "signs": "agree"}, "in_rev-vdW-DF2": {"move_off_the_site_Å": 0.28, "height_over_the_clean_face's_outermost_atoms_Å": -3.19, "nearest_neighbours_Å": {"Si": [2.44, 2.5, 2.51, 2.51, 2.53, 2.56], "Ni": [2.59, 2.64, 2.68, 2.88]}, "bader_charge_e": 1.1, "largest_move_of_a_film_atom_Å": 0.36, "it_and_its_neighbours_Å": "Ti 0.00 0.00 -3.19; Si 2.39 0.45 -3.26; Si -0.74 -1.44 -5.09; Si -0.34 1.91 -1.61; Si -0.83 -1.48 -1.34; Si -0.35 1.83 -4.90; Si -2.29 1.15 -3.25; Ni -2.28 -1.21 -3.27; Ni 1.61 -1.22 -1.49; Ni 1.59 -1.16 -5.01; Ni 1.26 2.59 -3.28"}}, {"site_under_the_outermost_atoms_Å": 5.0, "the_guest_lies": "in the site", "formation_energy_eV": {"rev-vdW-DF2": 1.34, "RPBE": 1.31, "BEEF-vdW": 1.28, "r²SCAN+rVV10": 1.51, "range": "0.23 eV, 17% of their mean size", "signs": "agree"}, "in_rev-vdW-DF2": {"move_off_the_site_Å": 0.25, "height_over_the_clean_face's_outermost_atoms_Å": -4.89, "nearest_neighbours_Å": {"Si": [2.43, 2.48, 2.49, 2.5, 2.53, 2.54], "Ni": [2.59, 2.61, 2.65, 2.86]}, "bader_charge_e": 1.08, "largest_move_of_a_film_atom_Å": 0.3, "it_and_its_neighbours_Å": "Ti 0.00 0.00 -4.89; Si -2.39 -0.46 -4.93; Si 0.72 1.45 -6.77; Si 0.79 1.47 -3.04; Si 0.36 -1.86 -3.26; Si 0.34 -1.81 -6.62; Si 2.27 -1.13 -4.93; Ni 2.28 1.23 -4.92; Ni -1.60 1.18 -3.19; Ni -1.60 1.16 -6.65; Ni -1.25 -2.58 -4.93"}}], "doubts": ["Some of these results are doubtful; see the notes after them."], "notes_on_the_results": {"doubts": ["The state at 1.6 Å has one of the film's atoms 1.2 Å off its site, so its energy includes that rearrangement."]}, "run_times": ["rev-vdW-DF2 single points on a crystal at several volumes in VASP, 3 runs (1 to 8 atoms): 356 to 1,259 s each on 16 vCPUs (AMD EPYC).", "RPBE single points on a crystal at several volumes in VASP, 3 runs (1 to 8 atoms): 41 to 200 s each on 16 vCPUs (AMD EPYC).", "BEEF-vdW single points on a crystal at several volumes in VASP, 3 runs (1 to 8 atoms): 380 to 592 s each on 16 vCPUs (AMD EPYC).", "r²SCAN+rVV10 single points on a crystal at several volumes in VASP, 3 runs (1 to 8 atoms): 106 to 719 s each on 16 vCPUs (AMD EPYC).", "a search with the learned potential PET-MAD, 5 runs (56 atoms): 50 to 125 s each on 16 vCPUs (AMD EPYC).", "rev-vdW-DF2 relaxation of a slab in VASP, with the learned potential PET-MAD choosing the steps, 7 runs (56 atoms): 355 to 615 s each on 16 vCPUs (AMD EPYC, Intel Xeon).", "rev-vdW-DF2 single point on a slab in VASP, with Bader's charges by critic2, 6 runs (56 atoms): 345 to 663 s each on 16 vCPUs (AMD EPYC, Intel Xeon).", "RPBE, BEEF-vdW and r²SCAN+rVV10 single points on a slab in VASP, 5 runs (56 atoms): 1,670 to 2,613 s each on 16 vCPUs (AMD EPYC, Intel Xeon).", "rev-vdW-DF2 test for spin in VASP, 5 runs (56 atoms): 1,269 to 3,967 s each on 16 vCPUs (AMD EPYC, Intel Xeon)."]}